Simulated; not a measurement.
{"formula": "ScIr3B", "space_group": "Pm-3m", "property": "Mössbauer parameters", "of": {"nucleus": "193Ir"}, "method": {"name": "r²SCAN", "program": "dft", "known_error": "These runs use's own PAW data, which differ from the ground state's."}, "notes": ["Spin–orbit coupling is left out, which can move the gradients at and beside Ir. In our tests it moved some heavy elements' by next to nothing, and Bi's in Bi₂Se₃ by over half."], "values": {"sites": {"Ir": {"isomer_shift_mm_per_s": -0.42, "quadrupole_splitting_mm_per_s": -1.68, "Vzz_1e21_V_per_m2": -10.9, "asymmetry": 0, "Vzz_axis": "along ⟨100⟩ (towards a neighbouring B)"}}}, "structure": {"cell": {"a": 4.117}, "sites": [["Sc", "1a", 0, 0, 0], ["Ir", "3c", 0, 0.5, 0.5], ["B", "1b", 0.5, 0.5, 0.5]], "relaxed_in": "r²SCAN", "starting_structure": "a calculated one from the Materials Project"}, "ground_state": {"method": "r²SCAN", "program": "dft", "energy_above_hull_meV_per_atom": 92, "magnetic_order": "none"}, "notes_on_the_results": {"notes": ["The parameters are for atoms at rest. Velocities are for the γ ray of 73 keV. The splitting has the sign of eQVzz, for the ground level's tabulated quadrupole moment Q of +751 mb (Stone, IAEA, INDC(NDS)-0833, 2021).", "By Löwdin's projections in the DFT code, Ir's d orbitals hold 7.98 electrons, and dxy + dx²−y² − (dxz + dyz)/2 − dz² is +0.40, with z along the axis of Vzz. These counts move charge from anions to cations, so they compare only between sites with like neighbours, and to about 0.03 electron. A positive imbalance makes Vzz more positive, but uneven p orbitals, which aren't counted, often outweigh it.", "The isomer shift is against Ir metal, from the density at the nucleus by a straight line that is fitted to the measured shifts of 7 sites. So few sites make the known error itself unsure, and five of them are complex ions, which we calculated in salts of our own choice."]}, "run_times": {"this_property": ["r²SCAN single point with electric field gradients (5 atoms, 5,488 k-points): 2.1 min on 4 vCPUs (Intel Xeon).", "r²SCAN single point with electric field gradients on a coarser k-mesh as a check (5 atoms, 2,916 k-points): 13 s on 4 vCPUs (Intel Xeon).", "r²SCAN single point (5 atoms, 1,372 k-points): 4 s on 4 vCPUs (Intel Xeon).", "Together these used 9.7 vCPU-minutes."]}}